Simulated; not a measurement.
{"film": "amorphous Ga–Zn oxide (Ga:Zn = 2:1)", "defect": "one added Cl", "series": "Added Cl atoms in amorphous Ga–Zn oxide (Ga:Zn = 2:1), from site to site", "method": "Plane-wave PAW DFT in our DFT code, at the one k-point (¼, ¼, ¼) and at the film's own fixed lattice. r²SCAN found the structures, with the middle of a smooth cutoff at 330 eV in the searches and then at 540 eV. HSE06, DD-PBE0 and HISS are single points at those structures, at 510 eV. DD-PBE0 has 1/ε∞ = 0.313 of exact exchange, by the film's calculated ε∞, and HISS is a double range-separated hybrid. An even number of electrons was relaxed without spin, and then tested for a lower magnetic state in r²SCAN, but not in the hybrids. \"HSE06, relaxed\" is no single point, but has each structure converged again in HSE06. At each charge DFT relaxed starting structures about the site. Where a first round of those gave a form of the wanted sort, with an even number of electrons, a learned potential proposed more. The lowest form of that sort was taken, which needn't be the lowest in the cell. Where hops were searched, it then settled, step by step, into any lower minimum that it reaches with its charge kept, either over less than 0.2 eV or, if that minimum is no hop away, by a way no higher than its lowest hop. The film wasn't annealed about it. Only the ion Cl⁻ was searched, between the film's atoms or in the place of an O that it pushes out. The first starts lay within about 3.5 Å of the chosen O, and were followed wherever they relaxed to. A formation energy has the Fermi level at the same method's conduction edge, counts Cl from ½Cl₂ at rest, and has Kumagai and Oba's correction for a charge's images. The edges are from a 2×2×2 mesh through Γ. Electrons that spread over more than a quarter of the atoms are the band's, and give no value. Atoms' charges and spins, lengths and harmonic wavenumbers are r²SCAN's, the last with all but the defect's own atoms held. A free energy adds the ideal gases, those atoms' modes and an O₂'s spin states, less the chosen O's three modes for each O of the film that those atoms include or replace, and no other change in the film's vibrations or edges. To see whether the glass itself had relaxed, each of r²SCAN's forms was undone and relaxed, which can miss a gain. A form one hop away wasn't, and may include one. It's the end of a hop that was recorded, and others may end lower. In, Ga and Zn count as bonded to O, F or N within 2.65, 2.35 and 2.5 Å, and to Cl within 0.35 more. Two anions are bonded within 2.1 Å, or 2.3 with Cl. A metal's count of O leaves out an added O₂. Its bond to O is broken or made if it passes that length by 0.15 Å on both sides. Coordinates are in Å from the middle of the defect's anions, or from the O that has most of a lone hole, as are a form's distances to the chosen site and to other forms. The film's change leaves out any atom that is added or taken out, with its bonds.", "film's_making": "The film is modelled by 8 cubic, periodic and stoichiometric cells of 168 atoms, with no surface and no hydrogen of their own. A learned potential cooled each from a melt, at 10 K/ps from 1,900 to 700 K, at no pressure. r²SCAN relaxed the cells to zero pressure, though a cube keeps a shear stress of about 1 GPa, and aged them: it put a vacancy (neutral, and +2) or a proton at each O, or a hydride beside each metal atom, relaxed, undid that and relaxed again, and kept any form that was over 0.04 eV lower with no O–O or metal–metal bond. A wider search can still find lower ones. A sputtered or ALD film isn't made so, and its structure may differ.", "known_errors": "At 30 sites of ten such defects in three compositions, r²SCAN's search was repeated with up to twice the starts and other random shakes. Of their 55 forms, 51 kept their energy within 0.05 eV. The other four differed by 0.3 to 0.5 eV (20 to 35% of r²SCAN's mean gap), two each way, so a search can miss a lower form. In cells four times as large, relaxed again in r²SCAN at the lower cutoff and with no new search, 55 formation energies moved by 0.13 eV, and 39 levels by 0.12 (root mean squares; both about 9% of that gap). Those of charged added O, of two holes and of two trapped electrons moved by up to 0.5. At the same structures, 16 r²SCAN levels differed in VASP by 0.04 eV, and 47 formation energies by 0.08 (root mean squares; 3 and 6% of that gap).", "lab_check": "No energy or level of this defect in an amorphous film was compared with a measurement, so those and their trends with composition are unchecked. In crystals, the enthalpies of making ZnCl₂, GaCl₃ and InCl₃ from their metals' oxides and Cl₂, with O₂ given off, were compared with measured ones, at 298 K and with r²SCAN's harmonic modes. HSE06's were 0.06 eV off for each Cl (a root mean square; 25% of these small enthalpies), within our bar of 0.2 eV, r²SCAN's 28%, DD-PBE0's 24% and HISS's 9%. HSE06's changes between metals were off by 12% of the measured changes, within our bar of 50%. None has dispersion, which would lower these open crystals, so errors may cancel there. HSE06's gap of amorphous InGaZnO₄ is 21% under measured ones, and DD-PBE0's and HISS's are 8 to 9% over.", "cell": {"atoms": "Ga48 Zn24 O96", "side_Å": 12.83, "film's_density_g/cm³": 5.08}, "site": "cell 1, site 114, an O that was chosen at random, apart from its cell's others", "cell's_gap_eV": {"r²SCAN": 2.09, "HSE06": 3.31, "DD-PBE0": 4.66, "HISS": 4.27, "HSE06, relaxed": 3.34}, "calculated_static_permittivity_in_the_correction": 10.4, "charges": [{"charge": "−1", "starting_structures": "45", "it_is": "a chloride ion", "its_anions": [{"atom": "Cl", "its_metals_(and_how_many_O_each_has)": "Ga at 2.21 Å (3 O)", "Bader_charge_e": -0.66}], "from_the_chosen_site_Å": 4.41, "film's_change": {"furthest_move": "Ga by 1.02 Å", "move_over_0.5_Å": "1 Ga", "bonds_broken": "1 Ga–O and 1 Zn–O", "bonds_made": "1 Zn–O"}, "atoms_within_3.5_Å_xyz": "Cl 0.00 0.00 0.00; Ga 0.84 -2.04 -0.14; O 2.38 -1.72 0.84; O -2.57 1.78 0.10; O -2.59 -1.49 -1.13; O -0.63 -3.13 0.15; Ga -3.13 0.32 -0.90; O 0.71 1.53 -2.81; O 0.20 3.29 -0.21; Ga 1.36 2.69 -1.54; O 2.72 2.02 -0.46; Zn -0.93 0.67 -3.23", "its_own_atoms'_wavenumbers_cm⁻¹": [303, 138, 82], "formation_energy_eV": {"r²SCAN": -1.84, "HSE06": -1.83, "DD-PBE0": -2.45, "HISS": -2.36, "HSE06, relaxed": -1.86}, "of_which_the_images'_correction_in_r²SCAN_eV": 0.15, "to_add_for_a_free_energy_eV": {"against": "1 bar of Cl₂", "100 °C": 0.32}}], "notes": ["At charge −1, this is the form into which it settled while its hops were searched, 0.10 eV under the first search's lowest in r²SCAN."], "note_on_the_runs": "A run of rough relaxations has up to four, with the time of all and the steps of the longest.", "run_times": ["rough r²SCAN relaxations of a search, in our DFT code, 14 runs (168 to 169 atoms): 89 to 900 s each on 4 vCPUs (AMD EPYC, Intel Xeon).", "relaxations with a learned potential, and not DFT (169 atoms): 7 s on one shared H100.", "r²SCAN relaxation and single point, in our DFT code, 2 runs (169 atoms): 176 to 254 s each on 8 vCPUs (AMD EPYC, Intel Xeon 6975P-C).", "single points in HSE06, DD-PBE0, HISS, with the search for lower states, in our DFT code, 2 runs (169 atoms): 38 to 51 s each on one H100.", "HSE06 relaxation and single point, in our DFT code, 2 runs (169 atoms): 20 to 26 s each on one H100.", "r²SCAN force constants by finite differences, in our DFT code, 3 runs (168 to 169 atoms): 251 to 393 s each on 8 vCPUs (AMD EPYC, AMD EPYC 9755, Intel Xeon).", "the molecule Cl₂ in each method, with its modes, in our DFT code (2 atoms): 270 s on 8 vCPUs (Intel Xeon).", "rough r²SCAN relaxations of a search, in our DFT code (168 atoms): 7 s on one H200.", "r²SCAN relaxation and single point, in our DFT code (168 atoms): 11 s on one H200.", "single points in HSE06, DD-PBE0, HISS, with the search for lower states, in our DFT code (168 atoms): 36 s on one H200.", "HSE06 relaxation and single point, in our DFT code (168 atoms): 18 s on one H200.", "single points in r²SCAN, HSE06, DD-PBE0, HISS, with the search for lower states, in our DFT code (168 atoms): 130 s on one H200.", "single points in HSE06, with the search for lower states, in our DFT code (168 atoms): 34 s on one H200."]}